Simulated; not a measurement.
{"molecule": "Ru(C4H6)(CO)3", "what": "How (butadiene)tricarbonylruthenium ionises, takes up an electron and breaks into ions, in the gas", "formula": "C7H6O3Ru", "ligands": {"C4H6": "butadiene", "CO": "carbonyl"}, "about": "Each species is calculated as one molecule in vacuum, in its lowest form found. Molecules are chosen to fill series, and some have never been made.", "series": ["The ions of M(C4H6)(CO)3, in the gas", "The ions of Ru(CO)3L (L neutral), in the gas", "The ions of Ru(C4H6)(CO)ₙ, in the gas", "Ions by the loss of C4H6 from M(C4H6)(CO)3, in the gas", "Ions by the loss of L from Ru(CO)3L (L neutral), in the gas", "Ions by the loss of C4H6 from Ru(C4H6)(CO)ₙ, in the gas", "Ions by the loss of CO from M(C4H6)(CO)3, in the gas", "Ions by the loss of CO from Ru(CO)3L (L neutral), in the gas", "Ions by the loss of CO from Ru(C4H6)(CO)ₙ, in the gas"], "method": {"program": "PySCF 2.15.1, with density fitting. Our own code converges most of its orbitals, by direct minimisation, moves the atoms, and does some of its sums in a faster order.", "structures": "Relaxed in ωB97X-D3(BJ) and def2-TZVP (def2-SVP on C and H past 12 atoms), with core potentials beyond Kr, and with diffuse s and p functions for an anion. Differences of its forces gave the harmonic vibrations. Hirshfeld's charges and spins rest on spherical, spin-restricted Hartree–Fock atoms in their ground configurations, with fractional fillings.", "search": "A neutral's shapes, conformers and spins were searched with the learned potential OrbMol-v2, and then with DFT. Each ion was relaxed in its likely spins, first in def2-SVP, from the neutral's structure, from forms that the potential proposed and, with up to 8 atoms, from stretched and bent ones. It's the lowest form that any start reached, even if its bonds changed. Other isomers weren't searched for, and may lie lower. For Ru(C4H6)(CO)3⁻, a low form with other bonds that the search had passed over was then tried in ωB97M-V. Whatever its spin, such a further form is given only if, with the shared terms, it's over 0.05 eV below the first in ωB97M-V, and below it in another functional too.", "energies": "Differences of single points on those structures, with all electrons and scalar relativity (X2C), in x2c-TZVPPall with diffuse s, p and d functions (on H, x2c-TZVPall with a diffuse s). Each electronic state is the lowest found in ωB97X-D3(BJ), and the other methods start from it. Open shells are unrestricted, and so is a singlet where that was found to lower it. The main method is ωB97M-V, whose VV10 term is added after convergence, and B2GP-PLYP is a double hybrid. Each species has the spin that is lowest in ωB97M-V, unless all three other functionals put another lower. PBE0, and r²SCAN more so, tend to spread a hole or an extra electron too widely, which makes such ions too stable. An anion counts only if it holds its electron, in ωB97M-V and at its own structure, since the energy of one that doesn't depends on the basis.", "shared_terms": "Every method's value includes the same spin–orbit shift, from two-component X2C with Boettger's screening, in a split-valence basis, with 30% exact and 70% non-collinear Slater exchange, whose spin part is scaled where a transition metal's spin would otherwise change. In tests that scaling itself lowered a state by up to 0.14 eV (2% of an ionisation energy), and which states had it isn't recorded. The shift can also miss much of a degenerate level's lowering, which matters most in small radicals of heavy metals. Adiabatic values and thresholds are for 0 K, with the same unscaled zero-point energies. Vertical ones have none. An affinity is positive where the anion lies below the neutral.", "neutrals_whose_search_was_refined_in_PBE0-D3(BJ)_in_dft": ["Ru(C4H6)(CO)3", "Ru(CO)3", "1,3-C4H6", "Ru(C4H6)(CO)2", "CO"]}, "checks_against_measurements": ["On 24 measured vertical ionisation energies of transition metals' compounds (d⁰ and d¹⁰ halides and oxides, metallocenes and two carbonyls), ωB97M-V is off by a mean of 0.22 eV (2.3%), which passes the limit of 5% that was set beforehand, as do its trends. It had no case like this one, so this counts as unchecked.", "On 23 measured adiabatic ionisation energies of transition metals' compounds (small oxides, carbonyls, Cp compounds and three monofluorides), ωB97M-V is off by a mean of 0.22 eV (2.9%), which passes the limit of 5% that was set beforehand, as do its trends. It had no case like this one, so this counts as unchecked.", "On 36 measured adiabatic electron affinities of transition metals' compounds (mostly oxides and carbonyls, with only two halides), ωB97M-V is off by a mean of 0.20 eV (9.8%), which passes the limit of 12% that was set beforehand, as do its trends. It had no case like this one, so this counts as unchecked.", "On 14 measured vertical detachment energies (two thirds of them of metal halides' closed-shell anions), ωB97M-V is off by a mean of 0.13 eV (2.7%), but that is too few to judge. It gave no value for 1 more. Its mean signed error is -2.0%, and its largest is 0.22 eV. Its differences between related molecules are 17% off, and 5 of the 5 that are clearly not zero have the right sign. The other methods' mean errors are PBE0-D3(BJ) 11.1% on 14, r²SCAN-D4 15.0% on 14, B2GP-PLYP-D3(BJ) 5.4% on 14, CCSD(T) 1.2% on 14.", "On 16 measured thresholds of dissociative ionisation (of halomethanes, three hydrides and three carbonyls), ωB97M-V is off by a mean of 0.25 eV (2.1%), which passes the limit of 3% that was set beforehand, as do its trends. It had no case like this one, so this counts as unchecked.", "Vertical affinities and the other thresholds have no check of their own."], "check_of_the_search": "120 of these molecules, of up to 25 atoms, were drawn at random and calculated again from other starts, with twice the search. Of 63 main-group ones, 59 kept their ionisation energies and adiabatic affinity within 0.05 eV (about 0.5% of an ionisation energy), and in 1 a value changed by over 0.2 eV or only one search found the ion. Of 57 with a transition metal, 54 kept their ionisation energies and adiabatic affinity within 0.05 eV (about 0.5% of an ionisation energy), and in none a value changed by over 0.2 eV or only one search found the ion.", "check_in_a_second_code": "Psi4 1.11 repeated ωB97M-V's single points for 56 small molecules drawn at random, from its own first guess and with no search for the electronic state. Of 99 adiabatic ionisation energies and affinities, 88 agree within 0.02 eV (about 0.2% of an ionisation energy, or 1% of an affinity), and 9 differ by over 0.1 eV. In 8 of those Psi4's total energies are the higher, as they would be if it stopped in a higher state. The median difference is 0.3 meV. ", "doubts": ["Some of these results are doubtful; see the notes after them."], "ionisation": {"vertical_ionisation_energy": {"eV": {"ωB97M-V": 8.3, "PBE0-D3(BJ)": 8.35, "r²SCAN-D4": 8.37, "B2GP-PLYP-D3(BJ)": 8.57}, "agreement": "They agree on its sign, and span 0.27 eV (3% of ωB97M-V's).", "of_which_eV": {"spin–orbit": 0.0}}, "adiabatic_ionisation_energy": {"eV": {"ωB97M-V": 7.54, "PBE0-D3(BJ)": 7.66, "r²SCAN-D4": 7.73, "B2GP-PLYP-D3(BJ)": 7.88}, "agreement": "They agree on its sign, and span 0.34 eV (5% of ωB97M-V's).", "of_which_eV": {"zero-point": -0.01, "spin–orbit": 0.0}}, "the_ion's_relaxation_from_the_neutral's_structure_in_ωB97M-V_eV": -0.75, "the_orbital_that_is_emptied_in_ωB97M-V": {"percent_on": {"C 2p": 44, "Ru 4d": 36, "C 2s": 8, "O 2p": 6}, "rms_radius_Å": 1.9, "without_that_electron_it_is_a": "doublet"}}, "attachment": {"adiabatic_electron_affinity": {"the_ion_is": "rearranged", "eV": {"ωB97M-V": 0.3, "PBE0-D3(BJ)": 0.56, "r²SCAN-D4": 0.73, "B2GP-PLYP-D3(BJ)": 0.55}, "agreement": "They agree on its sign, and span 0.43 eV (143% of ωB97M-V's).", "of_which_eV": {"zero-point": 0.14, "spin–orbit": 0.0}}, "anion's_vertical_detachment_energy": {"the_ion_is": "rearranged", "eV": {"ωB97M-V": 2.26, "PBE0-D3(BJ)": 2.37, "r²SCAN-D4": 2.41, "B2GP-PLYP-D3(BJ)": 2.49}, "agreement": "They agree on its sign, and span 0.23 eV (10% of ωB97M-V's).", "of_which_eV": {"spin–orbit": 0.0}}, "the_extra_electron's_orbital_in_the_relaxed_anion_in_ωB97M-V": {"percent_on": {"Ru 4d": 40, "C 2p": 27, "C 2s": 12, "O 2p": 9, "beyond the free atoms' filled and partly filled shells": 9}, "rms_radius_Å": 1.9, "without_that_electron_it_is_a": "singlet"}, "notes": ["At the neutral's structure, Ru(C4H6)(CO)3⁻ isn't bound in these calculations, so no vertical affinity is given.", "Ru(C4H6)(CO)3⁻ has 1 stretched or broken Ru–C bond (4.15 Å).", "A spectrum is unlikely to show the adiabatic value, since that form is so unlike the neutral, and a barrier may lie between them.", "In the search's def2-SVP, the lowest form with the neutral's bonds is a doublet 0.3 eV higher, which may not be a minimum."]}, "breaking": {"a_threshold_is": "The least energy that an electron has to bring, for two parts at rest in their lowest forms. An ion can appear later than that, since no barrier or rate of breaking is calculated, and attachment happens only at the molecule's resonances, which aren't calculated either. A negative threshold means that the step gives out energy. To break a bond into neutrals or an ion pair, an electron usually has to excite the molecule first, which can take several eV more than the energy given. Only the breaks that are listed were calculated, and another, such as one within a ligand or the loss of H2 or HX, may need less.", "breaks": [{"parts": [{"species": "Ru(CO)3", "name": "tricarbonylruthenium", "spins": {"Ru(CO)3": "singlet", "Ru(CO)3⁺": "doublet", "Ru(CO)3⁻": "doublet"}, "in_ωB97M-V_eV": {"adiabatic ionisation energy": 7.16, "adiabatic electron affinity": 1.58}}, {"species": "1,3-C4H6", "name": "1,3-butadiene", "spins": {"1,3-C4H6": "singlet", "1,3-C4H6⁺": "doublet"}, "in_ωB97M-V_eV": {"adiabatic ionisation energy": 8.76}, "notes": ["No form of 1,3-C4H6⁻ was found that holds its electron and lies less than 1 eV above 1,3-C4H6, in ωB97X-D3(BJ) and without zero-point energy."]}], "thresholds": [{"bond dissociation energy at 0 K": "Ru(C4H6)(CO)3 → Ru(CO)3 + 1,3-C4H6", "eV": {"ωB97M-V": 2.77, "PBE0-D3(BJ)": 2.75, "r²SCAN-D4": 2.75, "B2GP-PLYP-D3(BJ)": 2.89}, "agreement": "They agree on its sign, and span 0.14 eV (5% of ωB97M-V's).", "of_which_eV": {"zero-point": -0.14, "spin–orbit": 0.0}}, {"dissociative ionisation": "e⁻ + Ru(C4H6)(CO)3 → Ru(CO)3⁺ + 1,3-C4H6 + 2 e⁻", "eV": {"ωB97M-V": 9.93, "PBE0-D3(BJ)": 10.22, "r²SCAN-D4": 10.44, "B2GP-PLYP-D3(BJ)": 10.69}, "agreement": "They agree on its sign, and span 0.76 eV (8% of ωB97M-V's).", "of_which_eV": {"zero-point": -0.13, "spin–orbit": -0.01}, "dissociation_energy_of_Ru(C4H6)(CO)3⁺_into_these_in_ωB97M-V_eV": 2.39}, {"dissociative ionisation": "e⁻ + Ru(C4H6)(CO)3 → Ru(CO)3 + 1,3-C4H6⁺ + 2 e⁻", "eV": {"ωB97M-V": 11.53, "PBE0-D3(BJ)": 11.44, "r²SCAN-D4": 11.37, "B2GP-PLYP-D3(BJ)": 11.7}, "agreement": "They agree on its sign, and span 0.33 eV (3% of ωB97M-V's).", "of_which_eV": {"zero-point": -0.16, "spin–orbit": 0.0}, "dissociation_energy_of_Ru(C4H6)(CO)3⁺_into_these_in_ωB97M-V_eV": 3.99}, {"dissociative attachment": "e⁻ + Ru(C4H6)(CO)3 → Ru(CO)3⁻ + 1,3-C4H6", "eV": {"ωB97M-V": 1.19, "PBE0-D3(BJ)": 0.94, "r²SCAN-D4": 0.75, "B2GP-PLYP-D3(BJ)": 0.91}, "agreement": "They agree on its sign, and span 0.44 eV (37% of ωB97M-V's).", "of_which_eV": {"zero-point": -0.17, "spin–orbit": 0.0}, "dissociation_energy_of_Ru(C4H6)(CO)3⁻_into_these_in_ωB97M-V_eV": 1.49}, {"ion pair": "e⁻ + Ru(C4H6)(CO)3 → Ru(CO)3⁻ + 1,3-C4H6⁺ + e⁻", "eV": {"ωB97M-V": 9.95, "PBE0-D3(BJ)": 9.62, "r²SCAN-D4": 9.37, "B2GP-PLYP-D3(BJ)": 9.71}, "agreement": "They agree on its sign, and span 0.58 eV (6% of ωB97M-V's).", "of_which_eV": {"zero-point": -0.19, "spin–orbit": 0.0}}]}, {"parts": [{"species": "Ru(C4H6)(CO)2", "name": "(butadiene)dicarbonylruthenium", "spins": {"Ru(C4H6)(CO)2": "singlet", "Ru(C4H6)(CO)2⁺": "doublet", "Ru(C4H6)(CO)2⁻": "doublet"}, "in_ωB97M-V_eV": {"adiabatic ionisation energy": 6.99, "adiabatic electron affinity": 1.2}}, {"species": "CO", "name": "carbon monoxide", "spins": {"CO": "singlet", "CO⁺": "doublet"}, "in_ωB97M-V_eV": {"adiabatic ionisation energy": 14.21}, "notes": ["No form of CO⁻ was found that holds its electron and lies less than 1 eV above CO, in ωB97X-D3(BJ) and without zero-point energy."]}], "thresholds": [{"bond dissociation energy at 0 K": "Ru(C4H6)(CO)3 → Ru(C4H6)(CO)2 + CO", "eV": {"ωB97M-V": 1.62, "PBE0-D3(BJ)": 1.82, "r²SCAN-D4": 1.87, "B2GP-PLYP-D3(BJ)": 1.84}, "agreement": "They agree on its sign, and span 0.25 eV (15% of ωB97M-V's).", "of_which_eV": {"zero-point": -0.11, "spin–orbit": 0.0}}, {"dissociative ionisation": "e⁻ + Ru(C4H6)(CO)3 → Ru(C4H6)(CO)2⁺ + CO + 2 e⁻", "eV": {"ωB97M-V": 8.61, "PBE0-D3(BJ)": 8.95, "r²SCAN-D4": 9.18, "B2GP-PLYP-D3(BJ)": 9.26}, "agreement": "They agree on its sign, and span 0.65 eV (8% of ωB97M-V's).", "of_which_eV": {"zero-point": -0.1, "spin–orbit": -0.01}, "dissociation_energy_of_Ru(C4H6)(CO)3⁺_into_these_in_ωB97M-V_eV": 1.07}, {"dissociative ionisation": "e⁻ + Ru(C4H6)(CO)3 → Ru(C4H6)(CO)2 + CO⁺ + 2 e⁻", "eV": {"ωB97M-V": 15.83, "PBE0-D3(BJ)": 15.8, "r²SCAN-D4": 15.71, "B2GP-PLYP-D3(BJ)": 15.86}, "agreement": "They agree on its sign, and span 0.15 eV (1% of ωB97M-V's).", "of_which_eV": {"zero-point": -0.11, "spin–orbit": 0.0}, "dissociation_energy_of_Ru(C4H6)(CO)3⁺_into_these_in_ωB97M-V_eV": 8.29}, {"dissociative attachment": "e⁻ + Ru(C4H6)(CO)3 → Ru(C4H6)(CO)2⁻ + CO", "eV": {"ωB97M-V": 0.42, "PBE0-D3(BJ)": 0.51, "r²SCAN-D4": 0.45, "B2GP-PLYP-D3(BJ)": 0.52}, "agreement": "They agree on its sign, and span 0.10 eV (24% of ωB97M-V's).", "of_which_eV": {"zero-point": -0.18, "spin–orbit": 0.0}, "dissociation_energy_of_Ru(C4H6)(CO)3⁻_into_these_in_ωB97M-V_eV": 0.72}, {"ion pair": "e⁻ + Ru(C4H6)(CO)3 → Ru(C4H6)(CO)2⁻ + CO⁺ + e⁻", "eV": {"ωB97M-V": 14.63, "PBE0-D3(BJ)": 14.49, "r²SCAN-D4": 14.28, "B2GP-PLYP-D3(BJ)": 14.54}, "agreement": "They agree on its sign, and span 0.35 eV (2% of ωB97M-V's).", "of_which_eV": {"zero-point": -0.18, "spin–orbit": 0.0}}]}], "notes": ["In ωB97M-V the lowest dissociative ionisation here is e⁻ + Ru(C4H6)(CO)3 → Ru(C4H6)(CO)2⁺ + CO + 2 e⁻, at 8.61 eV. It's the lowest in the other methods too.", "In ωB97M-V the lowest dissociative attachment here is e⁻ + Ru(C4H6)(CO)3 → Ru(C4H6)(CO)2⁻ + CO, at 0.42 eV. It's the lowest in the other methods too."]}, "structures": [{"species": "Ru(C4H6)(CO)3", "spin": "singlet", "in_ωB97X-D3(BJ)": {"parts": [{"part": "Ru", "count": 1, "Hirshfeld_charge_e": 0.29}, {"part": "C4H6", "count": 1, "distances_Å": {"Ru–C": [2.176, 2.176, 2.18, 2.18]}, "Hirshfeld_charge_e": -0.15}, {"part": "CO", "count": 3, "distances_Å": {"Ru–C": 1.926}, "Hirshfeld_charge_e": -0.05}], "angles_degrees": {"C–Ru–C": [93, 99], "C–Ru–C4H6": [118, 121]}, "zero_point_energy_eV": 3.143, "atoms_Å": "Ru 0.000 0.000 0.000; C 1.709 -1.230 0.565; C 1.297 -0.436 1.692; C -0.055 -0.550 2.105; C -0.895 -1.450 1.360; H 2.701 -1.023 0.153; H 1.432 -2.288 0.532; H 1.939 0.332 2.135; H -0.451 0.128 2.866; H -0.525 -2.453 1.128; H -1.967 -1.417 1.576; C 1.118 1.369 -0.764; O 1.807 2.163 -1.210; C -0.408 -0.978 -1.599; O -0.638 -1.618 -2.515; C -1.546 1.146 0.045; O -2.478 1.806 0.085"}}, {"species": "Ru(C4H6)(CO)3⁺", "spin": "doublet", "⟨S²⟩_in_ωB97M-V": 0.75, "starts_relaxed": {"by the learned potential": 28, "by DFT": 3}, "in_ωB97X-D3(BJ)": {"parts": [{"part": "Ru", "count": 1, "Hirshfeld_charge_e": 0.38, "Hirshfeld_spin": 0.56}, {"part": "C4H6", "count": 1, "distances_Å": {"Ru–C": [2.202, 2.202, 2.288, 2.289]}, "Hirshfeld_charge_e": 0.32, "Hirshfeld_spin": 0.25}, {"part": "CO", "count": 2, "distances_Å": {"Ru–C": 1.962}, "Hirshfeld_charge_e": 0.1, "Hirshfeld_spin": 0.07}, {"part": "CO", "count": 1, "distances_Å": {"Ru–C": 1.946}, "Hirshfeld_charge_e": 0.1, "Hirshfeld_spin": 0.05}], "angles_degrees": {"C–Ru–C": [94], "C–Ru–C4H6": [104, 130]}, "zero_point_energy_eV": 3.13, "atoms_Å": "Ru 0.000 0.000 0.000; C 1.761 -1.395 0.437; C 1.312 -0.754 1.599; C -0.066 -0.876 2.019; C -0.971 -1.638 1.269; H 2.751 -1.142 0.050; H 1.378 -2.376 0.144; H 1.944 -0.013 2.099; H -0.425 -0.224 2.821; H -0.662 -2.558 0.766; H -2.036 -1.569 1.508; C 1.084 1.267 -1.034; O 1.730 1.960 -1.648; C -0.368 -1.143 -1.532; O -0.579 -1.820 -2.411; C -1.661 1.027 -0.192; O -2.640 1.578 -0.308"}}, {"species": "Ru(C4H6)(CO)3⁻", "spin": "doublet", "⟨S²⟩_in_ωB97M-V": 0.76, "starts_relaxed": {"by the learned potential": 24, "by DFT": 3}, "in_ωB97X-D3(BJ)": {"parts": [{"part": "Ru", "count": 1, "Hirshfeld_charge_e": 0.2, "Hirshfeld_spin": 0.57}, {"part": "C4H6", "count": 1, "distances_Å": {"Ru–C": [2.139, 2.17, 3.038, 4.147]}, "Hirshfeld_charge_e": -0.5, "Hirshfeld_spin": 0.1}, {"part": "CO", "count": 1, "distances_Å": {"Ru–C": 1.865}, "Hirshfeld_charge_e": -0.22, "Hirshfeld_spin": 0.08}, {"part": "CO", "count": 1, "distances_Å": {"Ru–C": 1.907}, "Hirshfeld_charge_e": -0.25, "Hirshfeld_spin": 0.14}, {"part": "CO", "count": 1, "distances_Å": {"Ru–C": 1.914}, "Hirshfeld_charge_e": -0.23, "Hirshfeld_spin": 0.12}], "angles_degrees": {"C–Ru–C": [98, 99, 106], "C–Ru–C4H6": [97, 113, 138]}, "zero_point_energy_eV": 3.008, "atoms_Å": "Ru 0.000 0.000 0.000; C 1.242 -1.270 1.192; C 0.499 -0.391 2.075; C -0.656 -0.900 2.827; C -1.184 -0.385 3.955; H 2.324 -1.123 1.101; H 0.952 -2.329 1.158; H 1.038 0.429 2.566; H -1.125 -1.798 2.400; H -0.764 0.514 4.421; H -2.068 -0.828 4.425; C 1.212 1.372 -0.357; O 1.942 2.236 -0.622; C 0.007 -0.838 -1.713; O 0.056 -1.317 -2.769; C -1.585 1.072 0.062; O -2.524 1.748 0.111"}}], "notes_on_the_results": {"doubts": ["ωB97M-V lies 0.35 eV outside the other functionals' range for e⁻ + Ru(C4H6)(CO)3 → Ru(C4H6)(CO)2⁺ + CO + 2 e⁻, so the main value is unsure. In smaller compounds of transition metals where it did so, CCSD(T) usually lay towards the others."]}, "run_times": ["ωB97X-D3(BJ) relaxations of a neutral species, with its vibrations, and its single points in four functionals and with spin–orbit coupling, and its ions at that structure, its Hartree–Fock orbitals and its dipole in small fields, in PySCF (17 atoms): 895 s on 16 vCPUs (AMD EPYC).", "search over the ions' shapes, conformers and spins, with the learned potential OrbMol-v2, 4 runs (7 to 17 atoms): 23 to 125 s each on 4 vCPUs (AMD EPYC, Intel Xeon).", "ωB97X-D3(BJ) relaxations of a cation, with its vibrations, and its single points in four functionals and with spin–orbit coupling, in PySCF (17 atoms): 1,405 s on 16 vCPUs (AMD EPYC).", "ωB97X-D3(BJ) relaxations of an anion, with its vibrations, and its single points in four functionals and with spin–orbit coupling, in PySCF (17 atoms): 1,807 s on 16 vCPUs (Intel Xeon).", "ωB97X-D3(BJ) relaxations of an anion, with a single point in ωB97M-V, in PySCF (17 atoms): 323 s on 8 vCPUs (AMD EPYC).", "ωB97X-D3(BJ) relaxations of a neutral species, with its vibrations, and its single points in four functionals and with spin–orbit coupling, and its ions at that structure, its Hartree–Fock orbitals and its dipole in small fields, in PySCF, 2 runs (7 to 15 atoms): 839 to 1,429 s each on 8 vCPUs (AMD EPYC).", "ωB97X-D3(BJ) relaxations of a cation, with its vibrations, and its single points in four functionals and with spin–orbit coupling, in PySCF, 2 runs (7 to 15 atoms): 746 to 1,329 s each on 8 vCPUs (AMD EPYC, Intel Xeon).", "ωB97X-D3(BJ) relaxations of an anion, with its vibrations, and its single points in four functionals and with spin–orbit coupling, in PySCF, 2 runs (7 to 15 atoms): 928 to 1,391 s each on 8 vCPUs (AMD EPYC, Intel Xeon).", "ωB97X-D3(BJ) relaxations of a neutral species, with its vibrations, and its single points in four functionals and with spin–orbit coupling, and its ions at that structure, its Hartree–Fock orbitals and its dipole in small fields, in PySCF, 2 runs (2 to 10 atoms): 21 to 207 s each on 4 vCPUs (AMD EPYC).", "ωB97X-D3(BJ) relaxations of a cation, with its vibrations, and its single points in four functionals and with spin–orbit coupling, in PySCF, 2 runs (2 to 10 atoms): 26 to 285 s each on 4 vCPUs (AMD EPYC).", "ωB97X-D3(BJ) relaxations of an anion, in PySCF, 2 runs (2 to 10 atoms): 14 to 63 s each on 4 vCPUs (AMD EPYC)."]}